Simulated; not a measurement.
{"material": "AlN with La on 16.7% of the cation sites, as a (0001) film at 0% biaxial strain", "series": ["AlN with 8 X on cation sites, in a cell of 48 formula units, as a film at 0% strain: the element X changes", "AlN with n La on cation sites, in a cell of 48 formula units, as a film at 0% strain: the number n changes", "Wurtzites with 8 La on cation sites, in a cell of 48 formula units, as a film at 0% strain: the host changes", "AlN with 8 La on cation sites, in a cell of 48 formula units, as a film: the strain changes"], "method": "Plane-wave PAW DFT in our DFT code, with static nuclei, in a neutral periodic cell of 48 formula units, Al40La8N48. Structures were searched with the learned potential PET-MAD, which also proposed the steps, and relaxed on r²SCAN+rVV10's forces at the k-point (¼, ¼, ¼). Values in r²SCAN, PBEsol and LDA are each relaxed again in that functional, on its own lattice, and HSE06's are single points on the r²SCAN+rVV10 structures. Energies, gaps and charges are taken on four k-points that include Γ, after a search for lower electronic states, which also tries spin in the main method, and in the others if the gap is narrow. A gap is between the last filled and the first empty level there, a defect's included. The smooth cutoff is centred at 570 eV, or 510 eV in HSE06. The film is a bulk cell with no surfaces, whose plane is held at this strain from the same composition's stress-free wurtzite phase (positive is tensile). Its height is free. The cations are in one fixed quasi-random arrangement. Coordinations are Hoppe's effective ones, with their weighted bond lengths. The layered structure is the wurtzite's own cell, relaxed with each column's mean buckling held at zero, so it needn't be a minimum. Two cells' levels are lined up by the mean electrostatic potential at their N atoms. There is no vibrational, surface or interface energy.", "known_errors": ["The checks against measurements give mean differences, for r²SCAN+rVV10 unless another method is named. Our marks were set beforehand. A value's is in brackets, and changes between compositions or stresses have to be within 50% of their size, with 80% going the right way.", "The lattice constant a, against AlScN and GaScN films: 0.8% off on 13 values (mark 1%); the changes are 31% off; 9 of 9 go the right way. This met our marks.", "The ratio c/a, against AlScN, AlBN, GaScN and ZnMgO films: 0.9% off on 20 values (mark 1.5%); the changes are 33% off; 12 of 12 go the right way. This met our marks.", "The HSE06 gap, against AlScN, AlBN, AlYN and ZnMgO films: 12% off on 13 values (mark 10%); the changes are 39% off; 7 of 8 go the right way. This missed our marks.", "The dopant's share past which rock salt is lower than wurtzite, against where it first appears in films: 33% off on 4 values (mark 25%). This missed our marks. It's 49% against 35 to 40% in AlScN, 37% against 58% in ZnMgO, and 19% against 30% in AlCrN.", "Other dopants weren't checked, nor the effects of vacancies or strain.", "VASP's r²SCAN+rVV10 differs by 1% on 7 energies (of 339 meV per formula unit on average).", "In undoped crystals, on 33 energies (of 350 meV per formula unit on average), the differences from the RPA are 3% for r²SCAN+rVV10, 5% for r²SCAN, 9% for PBEsol, 6% for LDA and 4% for HSE06.", "A doped cell's stress-free phases are searched twice, the second time harder. So a lower form may remain.", "Another quasi-random arrangement of the dopants changed 36 energies between phases by 5% on average, and 27 meV per formula unit at most."], "energy_over_the_wurtzite_phase_meV_per_formula_unit": {"layered hexagonal (held flat)": {"r²SCAN+rVV10": 436.1, "r²SCAN": 428.3, "PBEsol": 410.5, "LDA": 424.4, "HSE06": 431.6, "methods_agree_on_the_sign": "yes"}}, "lowest_of_these": {"r²SCAN+rVV10": "wurtzite", "r²SCAN": "wurtzite", "PBEsol": "wurtzite", "LDA": "wurtzite", "HSE06": "wurtzite"}, "changes": {"from": "AlN with La on 16.7% of the cation sites, stress-free", "the layered hexagonal (held flat) phase's energy over the wurtzite phase's, in meV per formula unit": {"r²SCAN+rVV10": 104.5, "r²SCAN": 91.4, "PBEsol": 133.5, "LDA": 141.1, "HSE06": 107.4, "methods_agree_on_the_sign": "yes"}, "the wurtzite phase's gap, in eV": {"r²SCAN+rVV10": 0.0, "r²SCAN": 0.0, "PBEsol": 0.0, "LDA": 0.0, "HSE06": 0.0, "methods_agree_on_the_sign": "too close to tell"}, "the wurtzite phase's last filled and first empty levels, in eV": {"HSE06": [0.0, 0.0]}}, "phases": {"wurtzite": {"search": "PET-MAD relaxed 17 starts, of which 17 kept this phase, and r²SCAN+rVV10 refined 1.", "r²SCAN+rVV10": {"a_A": 3.245, "c_A": 5.192, "c_over_a": 1.6, "mean_u": 0.3824, "least_and_most_buckling_of_a_column_A": [0.11, 0.79], "volume_per_cation_site_A3": 23.68, "by_element": {"Al": {"coordination": 3.9, "bond_A": 1.915, "bader_charge_e": 2.48}, "La": {"coordination": 4.1, "bond_A": 2.339, "bader_charge_e": 1.81}, "N": {"coordination": 3.5, "bond_A": 1.924, "bader_charge_e": -2.37}}, "mean_stress_in_the_plane_GPa": 0.0}, "r²SCAN": {"a_A": 3.251, "c_A": 5.2}, "PBEsol": {"a_A": 3.251, "c_A": 5.186}, "LDA": {"a_A": 3.224, "c_A": 5.147}, "gap_eV": {"r²SCAN+rVV10": 2.82, "r²SCAN": 2.84, "PBEsol": 2.26, "LDA": 2.36, "HSE06": 3.62}}, "layered hexagonal (held flat)": {"r²SCAN+rVV10": {"a_A": 3.245, "c_A": 5.201, "c_over_a": 1.603, "mean_u": 0.5, "least_and_most_buckling_of_a_column_A": [0.0, 0.0], "volume_per_cation_site_A3": 23.72, "by_element": {"Al": {"coordination": 3.5, "bond_A": 1.858, "bader_charge_e": 2.48}, "La": {"coordination": 3.7, "bond_A": 2.318, "bader_charge_e": 1.81}, "N": {"coordination": 3.0, "bond_A": 1.859, "bader_charge_e": -2.37}}, "mean_stress_in_the_plane_GPa": -11.0}, "r²SCAN": {"a_A": 3.251, "c_A": 5.243}, "PBEsol": {"a_A": 3.251, "c_A": 5.131}, "LDA": {"a_A": 3.224, "c_A": 5.085}, "gap_eV": {"r²SCAN+rVV10": 2.18, "r²SCAN": 2.18, "PBEsol": 1.76, "LDA": 1.83, "HSE06": 2.9}, "last_filled_and_first_empty_levels'_shifts_from_the_wurtzite_phase_eV": {"HSE06": [0.32, -0.4]}}}, "r²SCAN+rVV10_structure_of_the_wurtzite_phase": {"cell_A": [[9.736, 0.0, 0.0], [0.0, 11.242, 0.0], [0.0, 0.0, 10.383]], "fractional_positions": {"Al": "0.0041 0.9993 0.9968; 0.1596 0.2465 0.9950; 0.9940 0.1591 0.2409; 0.1610 0.4055 0.2400; 0.9895 0.0003 0.4984; 0.1495 0.2532 0.4908; 0.9950 0.1656 0.7470; 0.1590 0.4061 0.7536; 0.0119 0.5052 0.9924; 0.1587 0.7544 0.0068; 0.0073 0.6777 0.2454; 0.1552 0.9274 0.2439; 0.9933 0.5004 0.5111; 0.1459 0.7633 0.5033; 0.9924 0.6699 0.7503; 0.1491 0.9227 0.7573; 0.3266 0.9978 0.9970; 0.4984 0.2518 0.0075; 0.3265 0.1777 0.2406; 0.5105 0.3956 0.2422; 0.5075 0.2435 0.4868; 0.3251 0.1546 0.7533; 0.3285 0.4874 0.0181; 0.4963 0.7531 0.9970; 0.5046 0.9300 0.2564; 0.5134 0.7580 0.5209; 0.5011 0.9203 0.7536; 0.8306 0.2535 0.9858; 0.6727 0.1574 0.2580; 0.6775 0.9948 0.4979; 0.8324 0.2483 0.5111; 0.6659 0.1587 0.7371; 0.8429 0.4206 0.7508; 0.6662 0.5016 0.9998; 0.8503 0.7510 0.9921; 0.8468 0.9196 0.2582; 0.6797 0.5002 0.5190; 0.8350 0.7476 0.5133; 0.6788 0.6746 0.7550; 0.8427 0.9142 0.7436", "La": "0.3295 0.0071 0.4952; 0.5097 0.3908 0.7548; 0.3313 0.6723 0.2460; 0.3300 0.4912 0.4748; 0.3200 0.6767 0.7521; 0.6726 0.0032 0.0012; 0.8494 0.4094 0.2548; 0.6717 0.6806 0.2526", "N": "0.9970 0.0040 0.1823; 0.1516 0.2449 0.1793; 0.9900 0.1631 0.4338; 0.1174 0.4049 0.4193; 0.9961 0.0077 0.6840; 0.1601 0.2427 0.6851; 0.9964 0.1640 0.9323; 0.1664 0.4094 0.9398; 0.0387 0.5239 0.1720; 0.1474 0.7737 0.1835; 0.9940 0.6621 0.4371; 0.1311 0.9130 0.4233; 0.0066 0.5027 0.6971; 0.1236 0.7730 0.6821; 0.0085 0.6656 0.9326; 0.1640 0.9169 0.9438; 0.3298 0.0087 0.1995; 0.5082 0.2316 0.1892; 0.3260 0.2116 0.4191; 0.5446 0.4020 0.4340; 0.3218 0.9901 0.7181; 0.4896 0.1993 0.6623; 0.3318 0.1682 0.9422; 0.4950 0.4172 0.9723; 0.3361 0.4581 0.2028; 0.4997 0.7908 0.1679; 0.3300 0.7076 0.4881; 0.5287 0.9054 0.4364; 0.3116 0.4795 0.6913; 0.5296 0.7652 0.6988; 0.3281 0.6578 0.9897; 0.4736 0.9068 0.9303; 0.6770 0.9963 0.2248; 0.8267 0.2184 0.1678; 0.6754 0.1615 0.4431; 0.8350 0.4138 0.4810; 0.6746 0.9957 0.6952; 0.8309 0.2500 0.6946; 0.6564 0.2009 0.9147; 0.8409 0.4217 0.9448; 0.6506 0.4894 0.1769; 0.8639 0.7688 0.1743; 0.6686 0.6625 0.4768; 0.8360 0.9086 0.4462; 0.6918 0.5145 0.7019; 0.8366 0.7519 0.6947; 0.6712 0.6713 0.9477; 0.8646 0.9053 0.9231"}}, "run_times": ["one phase's search with PET-MAD, and its r²SCAN+rVV10 relaxations in our DFT code (96 atoms): 182 s on 4 vCPUs (AMD EPYC).", "one phase's search with PET-MAD, and its r²SCAN+rVV10 relaxations in our DFT code (96 atoms): 133 s on 8 vCPUs (AMD EPYC).", "one phase's r²SCAN+rVV10 relaxations in our DFT code as a clamped film, with starts and steps from PET-MAD (96 atoms): 114 s on 8 vCPUs (AMD EPYC).", "one route's r²SCAN+rVV10 relaxations and elastic bands in our DFT code, with starts and steps from PET-MAD (96 atoms): 764 s on 8 vCPUs (Intel Xeon).", "r²SCAN+rVV10 single points in our DFT code, with a search for lower electronic states and Bader charges (96 atoms): 692 s on 8 vCPUs (Intel Xeon).", "the phases, bands and saddle relaxed again in r²SCAN, in our DFT code, with steps from PET-MAD (96 atoms): 963 s on 8 vCPUs (Intel Xeon).", "r²SCAN single points in our DFT code, with a search for lower electronic states (96 atoms): 219 s on 8 vCPUs (Intel Xeon).", "the phases, bands and saddle relaxed again in PBEsol, in our DFT code, with steps from PET-MAD (96 atoms): 573 s on 8 vCPUs (Intel Xeon).", "PBEsol single points in our DFT code, with a search for lower electronic states (96 atoms): 44 s on 8 vCPUs (AMD EPYC).", "the phases, bands and saddle relaxed again in LDA, in our DFT code, with steps from PET-MAD (96 atoms): 912 s on 8 vCPUs (Intel Xeon).", "LDA single points in our DFT code, with a search for lower electronic states (96 atoms): 164 s on 8 vCPUs (Intel Xeon).", "HSE06 single points in our DFT code, with a search for lower electronic states (96 atoms): 1,018 s on 16 vCPUs (Intel Xeon)."]}